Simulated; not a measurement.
{"formula": "TiTa3Nb6", "space_group": "P2_1/m", "property": "magnetic ground state among collinear orders", "method": {"name": "r²SCAN", "program": "dft", "known_error": "On metals with no moment on V to Ni or in an f shell in our tests, it told rightly whether a magnet has a net moment or is an antiferromagnet in 4 of 7, gave moments to 7 of 18 that have no magnetic order, and made weak magnets' moments several times too large. Its competing phases and elements may have used any of our builds. Put on one zero, their energies agreed within 0.13 meV per atom in nine of ten, but about one magnetic run in fifty ended in another state."}, "notes": ["The moments are spins alone, and a site's is that within a sphere whose radius is about 0.4 of its atom's shortest bond.", "A label such as Ta3 counts that element's sites, in the structure's order.", "The values with spin–orbit coupling rest on a further run, with no atom moved and the spins started along c. All the others leave it out."], "caution": "Some of these results are doubtful; see the notes after them.", "structure": {"cell": {"a": 8.109, "b": 4.667, "c": 9.867, "beta": 106.13}, "sites": [["Ti", "2e", 0.0452, 0.25, 0.404], ["Ta", "2e", 0.2544, 0.25, 0.9988], ["Ta", "2e", 0.4434, 0.25, 0.5976], ["Ta", "2e", 0.6548, 0.25, 0.2021], ["Nb", "2e", 0.149, 0.25, 0.7023], ["Nb", "2e", 0.3507, 0.25, 0.3002], ["Nb", "2e", 0.5494, 0.25, 0.8972], ["Nb", "2e", 0.7485, 0.25, 0.5042], ["Nb", "2e", 0.8509, 0.25, 0.7991], ["Nb", "2e", 0.9513, 0.25, 0.0976]], "relaxed_in": "r²SCAN", "starting_structure": "a calculated one from the Alexandria database"}, "values": {"magnetic_order": "antiferromagnetic", "kind_of_order_is_decided_in_this_method": false, "net_moment_μB_per_formula_unit": 0.0, "site_moments_μB": {"Ti": [0.42, -0.42], "Ta3": [0.04, -0.04], "Nb5": [0.04, -0.04]}, "with_spin_orbit": {"sizes_of_spin_moments_μB": {"Ti": 0.51}}, "without_it_on_the_same_k_points": {"sizes_of_spin_moments_μB": {"Ti": 0.53}}, "list_of_orders": [{"order": "the ground state's order (spins opposed in all of the Ti–Ti pairs at 3.22 Å and all at 7.46 Å)", "energy_meV_per_magnetic_atom": -3.3}, {"order": "spins opposed in all of the Ti–Ti pairs at 3.22 Å and none at 7.46 Å", "energy_meV_per_magnetic_atom": -2.1}, {"order": "no moments", "energy_meV_per_magnetic_atom": 0}]}, "ground_state": {"method": "r²SCAN", "program": "dft", "energy_above_hull_meV_per_atom": 24}, "notes_on_the_results": {"notes": ["By their coarse meshes of k-points, the list's energies can be several meV off.", "The magnetic order is undecided, since the lowest states are too close to rank with confidence. The values are for one of them. Spins are opposed in all of the Ti–Ti pairs at 3.22 Å. The spins form alternating (010) layers, 2.3 Å apart. DFT often gives a metal weak moments that the real one lacks, so this one's may not be real.", "This is the lowest state found from 15 collinear starts. The list's distances and energies, per Ti, are from rougher runs with fewer k-points, on the structure relaxed from parallel spins. With the full k-points, and relaxed only where that promised a gain, this state lies 2.6 meV per Ti below the state without moments. Relaxing this order promised next to no gain, so its structure is the one to which the parallel start relaxed."]}}